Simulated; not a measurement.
{"formula": "Y3Au3Ga8", "space_group": "C2/m", "property": "relaxed structure and formation energy", "method": {"name": "r²SCAN", "program": "our DFT code", "known_error": "On alloys and other crystals with few anions or none in our tests, it missed measured formation enthalpies by 0.05 eV per atom and volumes by 1.5% on average. Its competing phases and elements may have used any of our builds. Put on one zero, their energies agreed within 0.13 meV per atom in nine of ten, but about one magnetic run in fifty ended in another state."}, "notes": ["A learned potential took the relaxation's first steps, and DFT finished it. No distortion of lower symmetry was looked for, except any that an order of spins or orbitals brings, so the crystal may be unstable against one.", "The values with spin–orbit coupling rest on a further run, with no atom moved. All the others leave it out. In our tests on six compounds, our DFT code and VASP differed by 0.01 eV per atom on average in the coupling's effect on the formation energy.", "The hull is built from a list of measured and predicted phases of these elements, in the same method. Most of those were relaxed by a learned potential and then loosely by DFT, which in a few left the potential's cell as it was.", "In our tests the cohesive energies of 22 transition metals missed by 0.4 eV per atom on average, and a compound carries its elements' errors in proportion.", "The states at the Fermi level are averaged over about 0.1 eV.", "A label such as Y1 counts that element's sites, in the structure's order.", "The formation energy is relative to hcp Y (ferromagnetic in r²SCAN, unlike the real metal; the moments lower that metal by about 40 meV per Y atom), fcc Au and α-Ga.", "Our list of phases has no other structure of this formula, so none was compared."], "values": {"formation_energy_eV_per_atom": -0.614, "energy_above_hull_meV_per_atom": 33, "cohesive_energy_eV_per_atom": 3.85, "band_gap_eV": 0.0, "states_at_fermi_level_per_eV_per_atom": 0.37, "unenhanced_sommerfeld_coefficient_mJ_per_K2_per_mol_of_atoms": 0.87, "density_g_per_cm3": 8.85, "volume_Å3_per_atom": 18.98, "magnetic_order": "none", "formation_energy_with_spin_orbit_eV_per_atom": -0.629, "band_gap_with_spin_orbit_eV": 0.0, "states_at_fermi_level_with_spin_orbit_per_eV_per_atom": 0.36, "dimensions_of_bonding": 3, "is_polar": false, "nearest_neighbours_Å": {"Au–Ga": 2.53, "Ga–Ga": 2.59, "Y–Ga": 3.02}, "neighbours": {"Y1": "8 Ga (4 at 3.16, 2 at 3.24 and 2 at 3.35 Å) and 4 Au at 3.19 Å", "Y2": "10 Ga at 3.02 to 3.46 Å and 4 Au (2 at 3.16 and 2 at 3.24 Å)", "Au1": "8 Ga (2 at 2.78, 4 at 2.89 and 2 at 2.93 Å) and 4 Y at 3.24 Å [cuboctahedron]", "Au2": "5 Ga at 2.53 to 2.70 Å and 4 Y (2 at 3.16 and 2 at 3.19 Å)", "Ga1": "4 Au (2 at 2.58, 1 at 2.70 and 1 at 2.78 Å), 2 Ga at 2.91 Å and 4 Y (2 at 3.03, 1 at 3.33 and 1 at 3.35 Å)", "Ga2": "5 Ga (1 at 2.59, 2 at 2.64 and 2 at 2.80 Å), 1 Au at 2.93 Å and 4 Y (2 at 3.20, 1 at 3.24 and 1 at 3.46 Å) [2 more Ga at 3.38 Å]", "Ga3": "1 Au at 2.53 Å, 4 Ga (1 at 2.59, 2 at 2.64 and 1 at 2.65 Å) and 4 Y (2 at 3.13 and 2 at 3.16 Å)", "Ga4": "3 Au (1 at 2.57 and 2 at 2.89 Å), 5 Ga (1 at 2.65, 2 at 2.80 and 2 at 2.91 Å) and 2 Y at 3.02 and 3.16 Å"}, "shortest_distances_of_other_pairs_Å": {"Y–Y": 3.86, "Au–Au": 3.99}, "lowest_mixture_of_other_formulas": [{"formula": "YAuGa3", "space_group": "I4mm", "share_of_atoms": 0.893, "formation_energy_eV_per_atom": -0.614, "structure_is_by_analogy": true}, {"formula": "YAuGa", "space_group": "Imm2", "share_of_atoms": 0.107, "formation_energy_eV_per_atom": -0.921, "structure_is_by_analogy": true}], "energy_above_that_mixture_meV_per_atom": 33}, "structure": {"cell": {"a": 15.774, "b": 4.311, "c": 9.812, "beta": 127.21}, "sites": [["Y", "2a", 0, 0, 0], ["Y", "4i", 0.3072, 0, 0.317], ["Au", "2c", 0, 0, 0.5], ["Au", "4i", 0.3491, 0, 0.711], ["Ga", "4i", 0.145, 0, 0.4276], ["Ga", "4i", 0.1487, 0, 0.8745], ["Ga", "4i", 0.3394, 0, 0.9596], ["Ga", "4i", 0.4905, 0, 0.2956]], "relaxed_in": "r²SCAN", "before_relaxation": {"source": "a calculated one from the Alexandria database", "space_group": "C2/m", "cell": {"a": 15.898, "b": 4.362, "c": 9.977, "beta": 127.74}, "sites": [["Y", "2a", 0, 0, 0], ["Y", "4i", 0.3079, 0, 0.3191], ["Au", "2c", 0, 0, 0.5], ["Au", "4i", 0.3475, 0, 0.7084], ["Ga", "4i", 0.142, 0, 0.4235], ["Ga", "4i", 0.1481, 0, 0.875], ["Ga", "4i", 0.3404, 0, 0.9581], ["Ga", "4i", 0.49, 0, 0.2979]]}}, "notes_on_the_results": {"notes": ["The relaxed crystal is itself among the listed phases, one from Alexandria.", "No lower state came from starting with parallel or opposed spins."]}, "run_times": {"relaxation_and_ground_state": ["The learned potential PET-MAD, first guess at the structure, which DFT may not use (14 atoms): 9 s on 4 vCPUs (Intel Xeon).", "Our DFT code, r²SCAN single point, 4 runs (14 atoms): from 15 s (135 k-points, light settings) to 20 s (40 k-points, spin-polarised) on 4 vCPUs (AMD EPYC), summing to 68 s.", "Our DFT code, r²SCAN single point, 11 runs: from 5 s (14 atoms, 160 k-points, light settings) to 42 s (28 atoms, 72 k-points, spin-polarised, light settings) on 16 vCPUs, summing to 3.7 min.", "Our DFT code, r²SCAN relaxation, 2 runs (14 atoms): 22 s (135 k-points, 8 steps) and 33 s (375 k-points, 6 steps) on 16 vCPUs (AMD EPYC).", "Our DFT code, r²SCAN single point with band energies (14 atoms, 160 k-points, bands at 241 k-points): 19 s on 16 vCPUs (AMD EPYC).", "Our DFT code, r²SCAN single point with density of states (14 atoms, 81 k-points, 648-point k-mesh for the density of states): 15 s on 16 vCPUs (AMD EPYC).", "Our DFT code, r²SCAN+SOC single point with density of states (14 atoms, 81 k-points, 648-point k-mesh for the density of states): 57 s on 16 vCPUs (AMD EPYC).", "Together these used 1.7 vCPU-hours."]}}